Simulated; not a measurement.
{"formula": "In3GaAs4", "space_group": "P-43m", "property": "point defect", "of": {"defect": "interstitial As"}, "method": {"name": "r²SCAN+rVV10 supercell at one k-point, searched from several starting structures in PBEsol, corrected for its size, and set against HSE06's band edges", "program": "VASP 6.6.1, with our DFT code for the band edges and the permittivity, and pydefect 0.10.1 for the correction", "known_error": "This sort of defect wasn't checked systematically, but donors' levels deeper than 0.1 eV were 0.4 eV from measured ones on average, and anion vacancies' 0.6 eV; formation energies were 0.5 eV off for Schottky and Frenkel pairs, nearly all in halides, and a like calculation of neutral oxygen vacancies was 0.8 eV off."}, "notes": ["Charges from +3 to −3 were calculated, in a supercell of 48 atoms whose images lie 10.3 Å apart. There, at one mean-value k-point, away from Γ, VASP relaxed 25 defect structures with PBEsol, and then, with r²SCAN+rVV10, the best at each charge that the defect held. A relaxation stops, often at its first step in the second functional, once it is predicted to gain under 4 meV more in the first or 8 meV in the second, and that gain is counted. One that runs out of steps may have up to 50 meV left. The size correction (after Kumagai and Oba) uses a static permittivity of 14.5, from our DFT code's perturbation theory with r²SCAN. That functional gives this crystal a direct gap of only 0.28 eV, so the permittivity is a rough one, from a coarse k-mesh that avoids the points of high symmetry."], "caution": "Some of these results are doubtful; see the notes after them.", "structure": {"cell": {"a": 5.973}, "sites": [["In", "3c", 0, 0.5, 0.5], ["Ga", "1a", 0, 0, 0], ["As", "4e", 0.2395, 0.2395, 0.2395]], "relaxed_in": "r²SCAN+rVV10", "starting_structure": "an ordered model of a disordered alloy, made by putting other elements into a structure from the Materials Project or the Crystallography Open Database and relaxing it with the learned potential PET-OMat"}, "values": {"host_band_gap_eV": 0.58, "stable_charges": [1, 0], "transition_levels": [{"charges": "+1/0", "above_valence_band_eV": 0.58, "below_conduction_band_eV": 0.0, "kind": "shallow donor"}], "formation_energy_with_fermi_level_at_valence_band_top_eV": {"+3": 2.42, "+2": 2.58, "+1": 2.04, "0": 2.62}, "formation_energy_with_fermi_level_in_mid_gap_eV": 2.34, "growth_for_these_energies": {"favours_the_defect": "most", "chemical_potentials_from_elements_at_0_K_eV": {"As": 0.0}, "in_equilibrium_with": ["the phases into which the crystal would decompose, in its place", "elemental As"]}, "opposite_growth": {"chemical_potentials_from_elements_at_0_K_eV": {"As": -0.72}, "in_equilibrium_with": ["the phases into which the crystal would decompose, in its place", "elemental In", "solid GaAs from the Materials Project"], "adds_to_formation_energy_eV": 0.72}}, "ground_state": {"method": "r²SCAN+rVV10", "program": "our DFT code", "energy_above_hull_meV_per_atom": 15, "magnetic_order": "none"}, "notes_on_the_results": {"notes": ["Aligned by the mean electrostatic potential, HSE06's valence-band top lies 0.14 eV below r²SCAN+rVV10's, and its conduction-band bottom 0.18 eV above r²SCAN+rVV10's, whose gap is 0.26 eV with the supercell's settings. Unless it is said below, a deep level stays put while those edges move, so its depth changes by that edge's shift.", "The level (+1/0) is shallow: no deeper state of its electron was found by a search that began in PBEsol, and a hydrogen-like model with a calculated band mass of 0.052 free-electron masses binds it by under 0.01 eV.", "At a charge of +1, it has 1 Ga at 2.35 Å and 2 As at 2.46 Å, and one Ga atom has moved 1.0 Å away from it.", "At a charge of +3 it or the atoms near it can rearrange, but the best such structure that was found misses being stable by 0.37 eV where it comes nearest: it has 4 As at 2.56 to 2.59 Å and 1 Ga at 3.10 Å.", "These energies put the crystal 15 meV per atom above its competing phases of other formulas, which is within the functional's error, so it is taken as level with them, which narrows the chemical potentials' range or fixes them.", "With the Fermi level at the valence-band top, the formation energy is 3.62 eV at a charge of −1, 6.03 eV at −2 and 7.50 eV at −3. By these runs those charges are never stable, and in a larger cell the defect may not keep them.", "Only its likeliest places were calculated, so a lower one may have been missed. With so narrow a gap in r²SCAN the bands are far from parabolic, so the band mass is rough, and so is a shallow level's depth. Only the nearest neighbours are listed, so longer bonds may be left out.", "The remaining notes are on the crystal's structure and ground state.", "In r²SCAN+rVV10, a gap as narrow as this crystal's is often half the real one, or less."]}, "run_times": {"this_property": ["Our DFT code, r²SCAN single point, 2 runs (8 atoms): 9 s (54 k-points) and 15 s (256 k-points) on 4 vCPUs (Intel Xeon).", "Our DFT code, r²SCAN single point with band energies, 4 runs (8 atoms): from 9 s (5×5×5 k-mesh, bands at 4 k-points) to 16 s (108 k-points, bands at 51 k-points) on 4 vCPUs, summing to 47 s.", "Our DFT code, HSE06 single point with band energies, 2 runs (8 atoms, 5×5×5 k-mesh): 37 s (bands at 1 k-point) and 44 s (bands at 3 k-points) on 16 vCPUs (AMD EPYC).", "Our DFT code, r²SCAN DFPT permittivity and Born charges with their ground state (8 atoms, 54 k-points): 3.3 min on 4 vCPUs (Intel Xeon).", "Our DFT code, r²SCAN DFPT Γ-point phonons with their ground state (8 atoms, 54 k-points): 17 min on 4 vCPUs (Intel Xeon).", "pydefect, finite-size charge corrections, 30 runs: 2 to 3 s each on 4 vCPUs (Intel Xeon), summing to 66 s.", "Its runs, timed or not, include those on the perfect crystal, and any on an element, but not those behind its hull of competing phases."]}}